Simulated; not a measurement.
{"material": "amorphous Mg₀.₉La₀.₁O₁.₀₅ on 4H-SiC", "family": "amorphous insulators on GaN and silicon carbide", "design": {"channel": "4H-SiC", "host": "Mg", "guest": "La", "share": 0.1, "nitrogen": 0}, "what": "one cell of amorphous Mg₀.₉La₀.₁O₁.₀₅", "formula": "La6Mg55O64", "method": "Quenched from the melt with the learned potential PET-MAD, which also gave the vibrations, and relaxed with its cell in r²SCAN (our DFT code). The gap with vibrations is from one snapshot, so its difference from the gap at rest is noisy. A gap is at Γ. It passes over one filled level for every 20 anions, and up to as many empty ones that are spread over fewer than ten atoms. The optical permittivity is from r²SCAN in VASP.", "check_against_measurements": {"summary": "Barriers for holes were compared with 18 photoemission values from three groups, mostly of simple oxides on GaN. A change of insulator within one group's values was 0.63 eV off, against 1.03 eV for predicting no change, but among the metal oxides alone it was hardly better than predicting no change. Barriers for electrons failed the same check (1.6 eV off, no better than no change), and oxynitrides, the interface's own dipole and the other properties are unchecked.", "properties": {"barrier for holes": {"bar": "missed, with an error in a change of 0.63 eV, where 0.5 was allowed and predicting no change gives 1.03", "least_change_taken_as_resolved": "0.65 eV"}}, "failed": {"barrier for electrons": "an error in a change of 1.63 eV, against a bar of 0.50 and 1.60 for predicting no change"}}, "known_limit": "Against 12 measured cases on GaN and SiC, ten of this method's conduction edges were within about 0.8 eV, as often high as low. MgO's was about 3 eV too low, and that of an oxide of Al and Ti 1.5 eV too high. So a change in the barrier for electrons between insulators was no better than predicting none.", "caveats": ["By our own rule, a cell is partly crystallised if its cations' strongest Bragg peak is over half a perfect crystal's. Glassy ones have 0.15 to 0.4 of it, and some lie between.", "The hybrid's gaps of these glasses can miss those of real films by about 2 eV either way. Silica's is 9.9 eV against a measured 8.9 (Afanas'ev and Stesmans, 2000), and MgO's barriers on GaN are 2.3 eV for holes and 0.1 for electrons, against a measured 1.2 and 2.8 (Supardan and colleagues, 2019)."], "quench_ps": 14.7, "partly_crystallised": false, "density_g_cm3": 3.552, "optical_permittivity_zz": 3.099, "gap_ev": {"r2scan": 3.476, "hse06": 4.417, "dielectric_dependent_pbe0": 5.815, "dielectric_dependent_pbe0_with_vibrations": 5.554}, "cations": {"La": {"anions_around": 6.333, "median_bond_angstrom": 2.467}, "Mg": {"anions_around": 4.618, "median_bond_angstrom": 2.023}}, "largest_force_left_ev_angstrom": 0.055, "structure_from_learned_potential": {"lattice_angstrom": [[11.422, 0.0, 0.0], [0.0, 11.422, 0.0], [0.0, 0.0, 11.422]], "sites_fractional": [["O", 0.3597, 0.3278, 0.4328], ["O", 0.4132, 0.8021, 0.9762], ["O", 0.1913, 0.8614, 0.8428], ["Mg", 0.6329, 0.0555, 0.2733], ["Mg", 0.2161, 0.6047, 0.4171], ["Mg", 0.7369, 0.7678, 0.3549], ["Mg", 0.6168, 0.5956, 0.2121], ["Mg", 0.2997, 0.7154, 0.866], ["O", 0.6294, 0.3205, 0.7342], ["O", 0.0725, 0.4667, 0.5907], ["Mg", 0.1163, 0.516, 0.2158], ["Mg", 0.236, 0.1542, 0.624], ["Mg", 0.3976, 0.9683, 0.3951], ["O", 0.3647, 0.5741, 0.3289], ["O", 0.1131, 0.0027, 0.6125], ["O", 0.7141, 0.8707, 0.9434], ["O", 0.8295, 0.471, 0.9174], ["Mg", 0.0867, 0.0473, 0.4326], ["Mg", 0.9773, 0.1998, 0.5875], ["La", 0.7291, 0.5094, 0.4954], ["O", 0.1478, 0.4354, 0.3592], ["Mg", 0.9695, 0.9374, 0.0491], ["Mg", 0.3224, 0.4008, 0.2772], ["Mg", 0.3254, 0.1721, 0.366], ["O", 0.6064, 0.6702, 0.8386], ["Mg", 0.6157, 0.3278, 0.2612], ["Mg", 0.5361, 0.2726, 0.8818], ["Mg", 0.239, 0.8717, 0.0132], ["O", 0.6093, 0.2258, 0.0368], ["Mg", 0.1764, 0.85, 0.2931], ["O", 0.6056, 0.6552, 0.3828], ["O", 0.5849, 0.9891, 0.1161], ["O", 0.8472, 0.0002, 0.1477], ["Mg", 0.8743, 0.1791, 0.1805], ["O", 0.7504, 0.0894, 0.8291], ["Mg", 0.4432, 0.4863, 0.4634], ["O", 0.6599, 0.1144, 0.5898], ["O", 0.4581, 0.3316, 0.1962], ["Mg", 0.2429, 0.2938, 0.8307], ["Mg", 0.5547, 0.8324, 0.8852], ["O", 0.7792, 0.579, 0.684], ["O", 0.8975, 0.5617, 0.3752], ["O", 0.5132, 0.0997, 0.8498], ["Mg", 0.0606, 0.7155, 0.1118], ["Mg", 0.9658, 0.4028, 0.0046], ["Mg", 0.4433, 0.4216, 0.0547], ["Mg", 0.896, 0.1637, 0.8952], ["O", 0.7154, 0.8823, 0.6708], ["Mg", 0.2182, 0.379, 0.5283], ["O", 0.9733, 0.0147, 0.9004], ["O", 0.4674, 0.093, 0.2988], ["O", 0.229, 0.2311, 0.2192], ["O", 0.1156, 0.8989, 0.1321], ["O", 0.3354, 0.6981, 0.7004], ["Mg", 0.989, 0.432, 0.4442], ["O", 0.2256, 0.1229, 0.7962], ["O", 0.2944, 0.5324, 0.5517], ["Mg", 0.1803, 0.0611, 0.1866], ["Mg", 0.4611, 0.1701, 0.1315], ["O", 0.848, 0.7663, 0.4909], ["Mg", 0.1008, 0.0041, 0.7915], ["Mg", 0.8233, 0.2316, 0.411], ["Mg", 0.3293, 0.6468, 0.1548], ["O", 0.8613, 0.342, 0.5386], ["O", 0.3671, 0.0844, 0.5367], ["Mg", 0.2285, 0.3077, 0.0671], ["O", 0.1259, 0.2194, 0.4946], ["La", 0.9439, 0.4519, 0.7372], ["O", 0.949, 0.8281, 0.7285], ["O", 0.4847, 0.5895, 0.1087], ["O", 0.3206, 0.0279, 0.0633], ["O", 0.1241, 0.6791, 0.2752], ["O", 0.0236, 0.8862, 0.3853], ["O", 0.8753, 0.2635, 0.0334], ["Mg", 0.829, 0.9321, 0.8193], ["O", 0.3469, 0.539, 0.877], ["O", 0.931, 0.3293, 0.3017], ["O", 0.3579, 0.8119, 0.2393], ["Mg", 0.3549, 0.094, 0.9063], ["Mg", 0.0887, 0.2629, 0.3161], ["Mg", 0.6412, 0.4916, 0.7744], ["O", 0.7302, 0.7275, 0.1774], ["La", 0.5052, 0.2502, 0.5714], ["O", 0.2358, 0.0096, 0.3461], ["O", 0.4836, 0.8901, 0.7375], ["O", 0.4294, 0.8278, 0.4865], ["O", 0.8967, 0.085, 0.4825], ["Mg", 0.8216, 0.7453, 0.6547], ["Mg", 0.7228, 0.8893, 0.117], ["La", 0.7829, 0.6588, 0.9825], ["O", 0.1216, 0.3656, 0.9371], ["Mg", 0.447, 0.7222, 0.3553], ["La", 0.5477, 0.7321, 0.6321], ["Mg", 0.7159, 0.3637, 0.0208], ["Mg", 0.6445, 0.0725, 0.9691], ["O", 0.1229, 0.7222, 0.5249], ["O", 0.5293, 0.5207, 0.6254], ["O", 0.0965, 0.5989, 0.8074], ["Mg", 0.0483, 0.7582, 0.8492], ["Mg", 0.4939, 0.6015, 0.9423], ["Mg", 0.8976, 0.9851, 0.3162], ["O", 0.2554, 0.4702, 0.1219], ["Mg", 0.1669, 0.6104, 0.6463], ["O", 0.9503, 0.7702, 0.9924], ["O", 0.5727, 0.4422, 0.9333], ["Mg", 0.6042, 0.0168, 0.7255], ["Mg", 0.4383, 0.9059, 0.1193], ["O", 0.7098, 0.4547, 0.1766], ["La", 0.3002, 0.8882, 0.6415], ["Mg", 0.9899, 0.7089, 0.4007], ["O", 0.7242, 0.9373, 0.3579], ["O", 0.2058, 0.6908, 0.0232], ["Mg", 0.1894, 0.5299, 0.9503], ["Mg", 0.7547, 0.9819, 0.5252], ["O", 0.5946, 0.3821, 0.4262], ["O", 0.0213, 0.1104, 0.2664], ["Mg", 0.3725, 0.5095, 0.7045], ["Mg", 0.8686, 0.4744, 0.2316], ["Mg", 0.0159, 0.8594, 0.5663], ["O", 0.3622, 0.2705, 0.9625], ["O", 0.9834, 0.5353, 0.1141], ["O", 0.3092, 0.3236, 0.6779], ["Mg", 0.7543, 0.2112, 0.7031], ["O", 0.7266, 0.1956, 0.2799], ["O", 0.9256, 0.2397, 0.7441]]}, "structure_after_r2scan": {"lattice_angstrom": [[11.443, -0.202, 0.01], [-0.202, 11.462, -0.073], [0.01, -0.073, 11.389]], "sites_fractional": [["O", 0.3631, 0.3305, 0.4329], ["O", 0.4113, 0.8056, 0.976], ["O", 0.1911, 0.863, 0.8443], ["Mg", 0.6303, 0.0532, 0.2679], ["Mg", 0.2151, 0.604, 0.4178], ["Mg", 0.724, 0.7709, 0.3523], ["Mg", 0.6139, 0.5911, 0.2119], ["Mg", 0.2957, 0.7144, 0.865], ["O", 0.631, 0.3225, 0.739], ["O", 0.0791, 0.4599, 0.5933], ["Mg", 0.1164, 0.5149, 0.2184], ["Mg", 0.2368, 0.1554, 0.6235], ["Mg", 0.3925, 0.9629, 0.3843], ["O", 0.36, 0.5772, 0.3247], ["O", 0.1229, 0.9999, 0.6116], ["O", 0.7225, 0.8569, 0.9388], ["O", 0.831, 0.4675, 0.9182], ["Mg", 0.0842, 0.0473, 0.4363], ["Mg", 0.9753, 0.21, 0.5867], ["La", 0.7386, 0.5201, 0.4924], ["O", 0.1509, 0.4315, 0.359], ["Mg", 0.9706, 0.9334, 0.0482], ["Mg", 0.3192, 0.4014, 0.2785], ["Mg", 0.3289, 0.171, 0.3704], ["O", 0.6005, 0.6692, 0.8331], ["Mg", 0.6173, 0.324, 0.2578], ["Mg", 0.5308, 0.2781, 0.8826], ["Mg", 0.2395, 0.8704, 0.0146], ["O", 0.5993, 0.2331, 0.0415], ["Mg", 0.168, 0.8493, 0.2955], ["O", 0.5952, 0.6505, 0.383], ["O", 0.5912, 0.9843, 0.1085], ["O", 0.8503, 0.996, 0.1484], ["Mg", 0.8771, 0.1766, 0.1838], ["O", 0.7479, 0.089, 0.8338], ["Mg", 0.4501, 0.4913, 0.457], ["O", 0.6616, 0.121, 0.5915], ["O", 0.4581, 0.3399, 0.2018], ["Mg", 0.2431, 0.2962, 0.8313], ["Mg", 0.5575, 0.8297, 0.8882], ["O", 0.7829, 0.5815, 0.6886], ["O", 0.9085, 0.5487, 0.3714], ["O", 0.509, 0.1062, 0.8482], ["Mg", 0.06, 0.7096, 0.1103], ["Mg", 0.9642, 0.3993, 0.0025], ["Mg", 0.4445, 0.4234, 0.059], ["Mg", 0.8979, 0.1618, 0.8971], ["O", 0.7232, 0.8879, 0.6655], ["Mg", 0.223, 0.3794, 0.5284], ["O", 0.973, 0.0142, 0.8999], ["O", 0.4647, 0.0917, 0.2908], ["O", 0.2332, 0.2298, 0.2184], ["O", 0.1151, 0.8959, 0.1331], ["O", 0.338, 0.7049, 0.7001], ["Mg", 0.9938, 0.4263, 0.4448], ["O", 0.226, 0.1243, 0.7965], ["O", 0.2995, 0.5356, 0.5496], ["Mg", 0.1806, 0.0586, 0.1892], ["Mg", 0.4436, 0.18, 0.1338], ["O", 0.8261, 0.7332, 0.4833], ["Mg", 0.1008, 0.0015, 0.7907], ["Mg", 0.8155, 0.2342, 0.4144], ["Mg", 0.3301, 0.6487, 0.1536], ["O", 0.8622, 0.3449, 0.5416], ["O", 0.3702, 0.0904, 0.5358], ["Mg", 0.2224, 0.3093, 0.0674], ["O", 0.1272, 0.2191, 0.4964], ["La", 0.9441, 0.4556, 0.7363], ["O", 0.953, 0.8292, 0.7246], ["O", 0.4841, 0.5931, 0.1057], ["O", 0.3209, 0.0309, 0.0651], ["O", 0.1226, 0.6786, 0.2763], ["O", 0.0136, 0.8817, 0.3929], ["O", 0.8712, 0.2606, 0.036], ["Mg", 0.8281, 0.9327, 0.817], ["O", 0.3415, 0.5379, 0.872], ["O", 0.9338, 0.3201, 0.3016], ["O", 0.3614, 0.8195, 0.243], ["Mg", 0.3514, 0.0982, 0.9085], ["Mg", 0.0914, 0.2585, 0.3174], ["Mg", 0.6398, 0.4944, 0.7714], ["O", 0.7259, 0.728, 0.1777], ["La", 0.5098, 0.2579, 0.5721], ["O", 0.232, 0.0079, 0.3487], ["O", 0.4949, 0.8912, 0.7407], ["O", 0.4297, 0.8321, 0.4873], ["O", 0.8962, 0.0911, 0.4817], ["Mg", 0.8214, 0.7484, 0.6511], ["Mg", 0.7244, 0.8868, 0.1097], ["La", 0.779, 0.655, 0.982], ["O", 0.1192, 0.3631, 0.9361], ["Mg", 0.4441, 0.7246, 0.3551], ["La", 0.5466, 0.7313, 0.6299], ["Mg", 0.7146, 0.3649, 0.0196], ["Mg", 0.6375, 0.0851, 0.9721], ["O", 0.1186, 0.7144, 0.5245], ["O", 0.5312, 0.5184, 0.6238], ["O", 0.0995, 0.6012, 0.8078], ["Mg", 0.0465, 0.7573, 0.8465], ["Mg", 0.4891, 0.5993, 0.9381], ["Mg", 0.8961, 0.9838, 0.3174], ["O", 0.2533, 0.47, 0.1219], ["Mg", 0.174, 0.6113, 0.6469], ["O", 0.9514, 0.7645, 0.9917], ["O", 0.5716, 0.446, 0.9338], ["Mg", 0.6083, 0.0222, 0.7285], ["Mg", 0.4383, 0.9124, 0.1179], ["O", 0.7114, 0.4556, 0.1755], ["La", 0.3145, 0.8996, 0.6497], ["Mg", 0.9829, 0.7031, 0.4012], ["O", 0.7197, 0.9392, 0.3611], ["O", 0.2074, 0.6894, 0.0256], ["Mg", 0.1878, 0.5288, 0.9524], ["Mg", 0.7523, 0.9926, 0.5256], ["O", 0.6052, 0.3811, 0.4247], ["O", 0.0253, 0.1048, 0.2674], ["Mg", 0.3737, 0.5053, 0.7017], ["Mg", 0.8719, 0.4625, 0.2295], ["Mg", 0.033, 0.8554, 0.5704], ["O", 0.3584, 0.2728, 0.9669], ["O", 0.9873, 0.5295, 0.1134], ["O", 0.3127, 0.3259, 0.6789], ["Mg", 0.7546, 0.2161, 0.7087], ["O", 0.7256, 0.1933, 0.2781], ["O", 0.9262, 0.2427, 0.7473]]}, "run_times": ["r²SCAN and HSE06 on the channel's crystal in our DFT code (8 atoms): 8 s on 16 vCPUs (Intel Xeon).", "melt, quench and vibrations of the glass with PET-MAD, 6 runs (125 atoms): 1,093 to 1,283 s each on 4 vCPUs (Intel Xeon).", "r²SCAN relaxation of the glass in our DFT code, 6 runs (125 atoms): 181 to 916 s each on 16 vCPUs (AMD EPYC, Intel Xeon).", "levels of the glass in our DFT code, once with HSE06 and twice with dielectric-dependent PBE0, 6 runs (125 atoms): 374 to 967 s each on 16 vCPUs (AMD EPYC, Intel Xeon).", "melt and quench of the insulator on the channel with PET-MAD, 10 runs (297 atoms): 786 to 1,968 s each on 16 vCPUs (AMD EPYC, Intel Xeon).", "r²SCAN relaxation of the stack in our DFT code, 10 runs (393 atoms): 232 to 644 s each on 16 vCPUs (Intel Xeon)."]}